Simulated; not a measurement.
{"formula": "La2Mn2C3", "space_group": "C2/m", "property": "relaxed structure and formation energy", "method": {"name": "r²SCAN", "program": "dft", "known_error": "On magnetic metals in our tests, it missed measured formation enthalpies by 0.08 eV per atom and volumes by 2% on average. Its competing phases and elements may have used any of our builds. Put on one zero, their energies agreed within 0.13 meV per atom in nine of ten, but about one magnetic run in fifty ended in another state."}, "notes": ["The hull is built from a list of measured and predicted phases of these elements, in the same method. Most of those were relaxed by a learned potential and then loosely by DFT, which in a few left the potential's cell as it was.", "In our tests the cohesive energies of 22 transition metals missed by 0.4 eV per atom on average, and a compound carries its elements' errors in proportion.", "The states at the Fermi level are averaged over about 0.1 eV.", "A label such as C1 counts that element's sites, in the structure's order.", "r²SCAN can give a metal moments that are too large, or that the real one lacks, and can choose the wrong order."], "caution": "Some of these results are doubtful; see the notes after them.", "structure": {"cell": {"a": 11.596, "b": 3.527, "c": 6.593, "beta": 130.59}, "sites": [["La", "4i", 0.431, 0, 0.1924], ["Mn", "4i", 0.1993, 0, 0.3193], ["C", "2a", 0, 0, 0], ["C", "4i", 0.2062, 0, 0.6313]], "relaxed_in": "r²SCAN", "before_relaxation": {"source": "a guess, made by putting other elements into a known structure and scaling its cell", "space_group": "C2/m", "cell": {"a": 11.85, "b": 3.358, "c": 5.79, "beta": 118.29}, "sites": [["La", "4i", 0.3964, 0, 0.1938], ["Mn", "4i", 0.1634, 0, 0.3179], ["C", "2a", 0, 0, 0], ["C", "4i", 0.252, 0, 0.7207]]}}, "values": {"formation_energy_eV_per_atom": -0.2, "energy_above_hull_meV_per_atom": 91, "cohesive_energy_eV_per_atom": 5.51, "band_gap_eV": 0.0, "states_at_fermi_level_per_eV_per_atom": 0.44, "unenhanced_sommerfeld_coefficient_mJ_per_K2_per_mol_of_atoms": 1.03, "density_g_per_cm3": 6.87, "volume_Å3_per_atom": 14.63, "magnetic_order": "antiferromagnetic", "kind_of_order_is_decided_in_this_method": true, "net_moment_μB_per_formula_unit": 0.0, "dimensions_of_bonding": 3, "is_polar": false, "nearest_neighbours_Å": {"Mn–C": 1.86, "La–C": 2.58}, "neighbours": {"La": "7 C at 2.58 to 3.11 Å, 6 Mn (4 at 3.18, 1 at 3.28 and 1 at 3.29 Å) and 5 La (1 at 3.25, 2 at 3.53 and 2 at 3.65 Å) [1 more C at 3.56 Å]", "Mn": "4 C (1 at 1.86, 2 at 1.99 and 1 at 2.01 Å), 2 Mn at 2.55 Å and 6 La (4 at 3.18, 1 at 3.28 and 1 at 3.29 Å) [MnC₄ tetrahedron, angles 100 to 125°]", "C1": "2 Mn at 1.86 Å (180° apart) and 4 La at 2.58 Å", "C2": "3 Mn (2 at 1.99 and 1 at 2.01 Å) and 5 La (1 at 2.82, 2 at 3.07 and 2 at 3.11 Å)"}, "lowest_mixture_of_other_formulas": [{"formula": "La11Mn3C18", "space_group": "R-3", "share_of_atoms": 0.762, "formation_energy_eV_per_atom": -0.378, "structure_is_from": "the Materials Project"}, {"formula": "LaMn5", "space_group": "Amm2", "share_of_atoms": 0.143, "formation_energy_eV_per_atom": -0.022, "structure_is_by_analogy": true}, {"formula": "Mn", "share_of_atoms": 0.095}], "energy_above_that_mixture_meV_per_atom": 91}, "notes_on_the_results": {"notes": ["DFT reaches this structure both by itself and after a learned potential has taken the relaxation's first steps. No distortion of lower symmetry was looked for, except any that an order of spins or orbitals brings, so the crystal may be unstable against one.", "The crystal's relaxation moved far from the starting structure.", "Through its 7 C, La shares faces with 3 La, edges with 5 La and 6 Mn, and corners with 6 La and 7 Mn. Through its 4 C, Mn shares edges with 6 La and 2 Mn, and corners with 7 La and 3 Mn (Mn–C–Mn 125 to 180°).", "The formation energy is relative to double hcp La, antiferromagnetic δ-Mn (lower in r²SCAN than its usual form) and graphite.", "Another structure of this formula, one from Alexandria in space group C2/m too but with its atoms arranged differently, lies 7 meV per atom below the crystal. That structure has a formation energy of −0.207 eV per atom and 15.1 Å³ per atom, and is listed with 7 atoms in its primitive cell. On its own mesh of k-points, that structure's gap is zero in r²SCAN."]}, "run_times": {"relaxation_and_ground_state": ["The learned potential PET-OMat, first guess at the structure, which DFT may not use (7 atoms): 7 s on 4 vCPUs (AMD EPYC).", "r²SCAN single point, 17 runs (7 atoms): from 8 s (108 k-points, spin-polarised) to 22 s (324 k-points, spin-polarised, light settings) on 4 vCPUs, summing to 4.3 min.", "r²SCAN single point, 28 runs (spin-polarised): from 5 s (14 atoms, 150 k-points, light settings) to 25 s (7 atoms, 980 k-points) on 16 vCPUs, summing to 5.4 min.", "r²SCAN relaxation, 10 runs (spin-polarised): from 8 s (7 atoms, 144 k-points, 3 steps) to 30 s (7 atoms, 320 k-points, 10 steps) on 16 vCPUs, summing to 3.4 min.", "r²SCAN single point with band energies (7 atoms, 980 k-points, bands at 614 k-points, spin-polarised): 27 s on 16 vCPUs (AMD EPYC).", "Together these used 2.8 vCPU-hours."]}}